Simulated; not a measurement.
{"formula": "YIr2Ga2", "space_group": "I4/mmm", "property": "optical response and colour of a metal", "method": {"name": "r²SCAN", "program": "dft", "known_error": "In our tests on 21 metals, its reflectance near 633 nm missed the measured one by 4 percentage points in the median, but by 19 to 28 in copper, TiN and AuAl₂, and in an earlier test by 38 in VN."}, "notes": ["The spectrum is that of independent particles, without local fields or spin–orbit coupling. The free electrons' damping isn't calculated, but taken as 0.1 eV. The transitions between bands are smeared by 0.1 eV, and their lifetimes, which would smooth peaks and dips, are left out.", "A reflectance is a flat surface's at normal incidence, and the colour is that of its mirror reflection in daylight. They and ε are means over polarisations. The film is free-standing and has that mean ε, and the sunlight is AM1.5G. The sphere is far smaller than the wavelength, and a value for a range is a mean over photon energy.", "The lowest plasmon is taken as the first energy at which ε₁ rises through zero with an ε₂ under 2, or under 5 if that zero is sharp. The strongest peak of energy loss can lie far higher. Over 8 eV ε₁ often grazes zero, so the plasmon can be many eV wide, and another zero could have counted. Its energy hasn't been tested against measurement."], "caution": "The crystal's structure or ground state is in some doubt; see the notes after the results.", "structure": {"cell": {"a": 4.228, "c": 9.908}, "sites": [["Y", "2a", 0, 0, 0], ["Ir", "4d", 0, 0.5, 0.25], ["Ga", "4e", 0, 0, 0.3755]], "relaxed_in": "r²SCAN", "starting_structure": "a calculated one from the Alexandria database"}, "values": {"unscreened_plasma_energy_of_free_electrons_eV": 4.81, "least_unscreened_plasma_energy_over_polarisations_eV": 4.13, "polarisation_of_plasmon_and_onset": "along c", "lowest_plasmon_eV": 14.74, "interband_onset_eV": null, "reflectance_percent": {"450 nm": 46, "550 nm": 52, "633 nm": 52, "650 nm": 52}, "permittivity_at_633_nm": {"ε1": 2.6, "ε2": 20}, "interband_ε2": {"0.5 eV": 35, "0.75 eV": 19, "1 eV": 13, "1.25 eV": 16, "1.5 eV": 17, "2 eV": 19, "3 eV": 11, "5 eV": 8.2}, "colour_CIELAB": {"L*": 77, "a*": -3, "b*": 6, "C*": 7}, "sunlight_absorbed_by_an_opaque_piece_percent": 46, "daylight_through_a_10_nm_film_percent": 25, "width_of_hyperbolic_range_eV": 0.0, "absorption_of_a_small_sphere_in_water_um2_per_um3": {"400 to 700 nm": 18, "700 to 1350 nm": 6.8}, "mean_interband_ε2_from_800_to_2500_nm": 19}, "ground_state": {"method": "r²SCAN", "program": "dft", "energy_above_hull_meV_per_atom": 16, "magnetic_order": "none"}, "notes_on_the_results": {"notes": ["The free electrons' plasma energy is 4.81 eV (4.1 across c and 5.9 along c). The plasmon is given for light polarised along c, where the crystal conducts best. That polarisation's ε₁ first rises through zero at 1.67 eV, but with an ε₂ of 11 that is too damped to count as a plasmon. The lowest zero that is sharp, or has little loss, is the plasmon at 14.74 eV.", "Up to 8 eV, the mean ε₂ of the transitions between bands has local peaks of 36 at 0.5 eV, 20 at 1.8 eV, 9.3 at 4.7 eV and 8.1 at 7.4 eV. For light polarised along c, the ε₂ of the transitions between bands is already over 1 at 0.3 eV, the lowest energy that is looked at, so no onset is given. A clear window, in which it stays under 1 just above the plasmon, is looked for only where the plasmon lies under 5 eV.", "At 633 nm, by axis, ε is 4.8 + 23i across c and −1.7 + 14i along c. Depending on the polarisation, it reflects 53% across c and 50% along c, a contrast of 3 points.", "The absorption of a small sphere of it in water has no strong, clear peak between 0.5 and 5 eV, but rises to 51 μm² per μm³ by 5 eV. The sphere's plasmon needs ε₁ near −3.5 and a small ε₂.", "From 2.67 eV to 3.66 eV, ε₁ is negative for one polarisation and positive for another, and that is the widest of several such stretches. But to count as hyperbolic it has to be larger in size than ε₂ in both, and no such range is 0.05 eV wide. Within that stretch it comes nearest at 3.32 eV, where ε is −2.6 + 9.9i across c and 3.8 + 6.8i along c.", "The remaining notes are on the crystal's structure and ground state.", "Another structure of this formula, one from OQMD in space group P4/nmm, lies 11 meV per atom below the crystal."]}, "run_times": {"this_property": ["r²SCAN single point with independent-particle optics (5 atoms, 600 k-points, 79 bands, k·p interpolation between the k-points): 45 s on 4 vCPUs (Intel Xeon)."]}}